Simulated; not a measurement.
{"formula": "Ba2HoNbO6", "space_group": "Fm-3m", "property": "band gap under pressure", "method": {"name": "r²SCAN, from cells of slightly less and more volume with the shape and atoms relaxed, at 0 K", "program": "our DFT code", "known_error": "In our tests of r²SCAN on nine mostly stiff crystals without moments, the gap's dE/d ln V was on average 1.0 eV from the measured one and its dE/dP 7 meV per GPa, though a soft crystal's error per GPa can be many times that; none of those tests used our PAW files with 4f in the core."}, "notes": ["With 4f held in the core, the band edges are those of the other electrons, and the real crystal may have a 4f level between them.", "The remaining notes are on the crystal's structure and ground state.", "Ho is calculated as trivalent, with its 4f electrons held in the core, so their moment and levels are left out. Its PAW file is pslibrary's, regenerated with an added f projector that was set by agreement with VASP.", "The gap in r²SCAN is usually too narrow, but the 4f levels that are left out, above all Pr's and Tb's, can really lie inside a wide gap, and make the real one narrower still."], "structure": {"cell": {"a": 8.439}, "sites": [["Ba", "8c", 0.25, 0.25, 0.25], ["Ho", "4a", 0, 0, 0], ["Nb", "4b", 0.5, 0.5, 0.5], ["O", "24e", 0.2635, 0, 0]], "relaxed_in": "r²SCAN", "starting_structure": "a calculated one from the Materials Project"}, "values": {"gap_slope_with_pressure_meV_per_GPa": 15.8, "gap_slope_with_log_volume_eV": -2.41, "least_direct_gap_slope_with_log_volume_eV": -2.41, "hydrostatic_bulk_modulus_GPa": 153}, "ground_state": {"method": "r²SCAN", "program": "our DFT code", "energy_above_hull_meV_per_atom": 0, "band_gap_eV": 3.53, "magnetic_order_without_4f_moments": "none"}, "notes_on_the_results": {"notes": ["With 2% less and more volume (steps of 0.02 in ln V), and the shape and atoms relaxed, the pressure changes by +3.19 and −2.91 GPa, which is a bulk modulus of 153 GPa.", "The r²SCAN gap changes by +48 meV when squeezed and by −48 meV when stretched, so dE/d ln V is −2.41 eV and dE/dP is 15.8 meV per GPa.", "The gap stays direct, so the least direct gap has nearly the same slope."]}, "run_times": {"this_property": ["Our DFT code, r²SCAN relaxation in a fixed cell, 3 runs (10 atoms, 7×7×7 k-mesh): from 10 s (1 step) to 16 s (3 steps) on 4 vCPUs (AMD EPYC), summing to 39 s.", "Our DFT code, r²SCAN single point with band energies, 3 runs (10 atoms, 4×4×4 k-mesh, bands at 22 k-points): 8 s each on 4 vCPUs (AMD EPYC), summing to 24 s.", "Together these used 4.2 vCPU-minutes."]}}